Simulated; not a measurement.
{"formula": "Pr3Tl5", "space_group": "Cmcm", "property": "relaxed structure and formation energy", "method": {"name": "r²SCAN", "program": "our DFT code", "known_error": "On compounds of trivalent lanthanides with 4f in the core in our tests, it missed measured volumes by 1.5% and five formation enthalpies by 0.1 eV per atom on average. Its competing phases and elements may have used one too. Put on one zero, their energies agreed within 0.13 meV per atom in nine of ten, but about one magnetic run in fifty ended in another state."}, "notes": ["A learned potential took the relaxation's first steps, and DFT finished it. No distortion of lower symmetry was looked for, except any that an order of spins or orbitals brings, so the crystal may be unstable against one.", "The values with spin–orbit coupling rest on a further run, with no atom moved. All the others leave it out. In our tests on six compounds, our DFT code and VASP differed by 0.01 eV per atom on average in the coupling's effect on the formation energy. The coupling's change in the states at the Fermi level is from a coarse mesh of k-points, which in our tests left it up to 0.06 per eV per atom off.", "The hull is built from a list of measured and predicted phases of these elements, in the same method. Most of those were relaxed by a learned potential and then loosely by DFT, which in a few left the potential's cell as it was.", "The states at the Fermi level are averaged over about 0.1 eV.", "A label such as Pr1 counts that element's sites, in the structure's order.", "The formation energy is relative to double hcp Pr and hcp Tl.", "Our list of phases has no other structure of this formula, so none was compared.", "Pr is calculated as trivalent, with its 4f electrons held in the core, so their moment and levels are left out. Its PAW file is pslibrary's, regenerated with an added f projector that was set by agreement with VASP.", "Holding 4f in the core leaves false steps in formation energy from one lanthanide to the next. The energy above the hull mostly cancels these steps. A frozen 4f shell overstates the lanthanides' contraction. In our r²SCAN tests against measured cells, insulators' volumes were typically 2% too large with Pr or Nd and 1 to 2% too small with Dy to Tm, against 0.5% too large with Y, La or Lu.", "Its values with spin–orbit coupling are our DFT code's without it, plus the changes that VASP finds in r²SCAN, since our DFT code can't add it with our PAW files that hold 4f electrons in the core."], "structure": {"cell": {"a": 10.343, "b": 8.395, "c": 10.699}, "sites": [["Pr", "4c", 0, 0.1284, 0.25], ["Pr", "8e", 0.2971, 0, 0], ["Tl", "4c", 0, 0.5112, 0.25], ["Tl", "8f", 0, 0.1923, 0.5444], ["Tl", "8g", 0.215, 0.7928, 0.25]], "relaxed_in": "r²SCAN", "before_relaxation": {"source": "a calculated one from the Materials Project", "space_group": "Cmcm", "cell": {"a": 10.361, "b": 8.414, "c": 10.657}, "sites": [["Pr", "4c", 0, 0.1289, 0.25], ["Pr", "8e", 0.2967, 0, 0], ["Tl", "4c", 0, 0.5096, 0.25], ["Tl", "8f", 0, 0.193, 0.5454], ["Tl", "8g", 0.2157, 0.791, 0.25]]}}, "values": {"formation_energy_eV_per_atom": -0.509, "energy_above_hull_meV_per_atom": 0, "band_gap_eV": 0.0, "states_at_fermi_level_per_eV_per_atom": 0.54, "unenhanced_sommerfeld_coefficient_mJ_per_K2_per_mol_of_atoms": 1.27, "density_g_per_cm3": 10.33, "volume_Å3_per_atom": 29.03, "magnetic_order_without_4f_moments": "none", "formation_energy_with_spin_orbit_eV_per_atom": -0.55, "band_gap_with_spin_orbit_eV": 0.0, "states_at_fermi_level_with_spin_orbit_per_eV_per_atom": 0.52, "dimensions_of_bonding": 3, "is_polar": false, "nearest_neighbours_Å": {"Tl–Tl": 3.13, "Pr–Tl": 3.2}, "neighbours": {"Pr1": "9 Tl at 3.20 to 3.59 Å", "Pr2": "10 Tl at 3.30 to 3.64 Å", "Tl1": "5 Pr (1 at 3.21 and 4 at 3.40 Å) and 6 Tl (2 at 3.25, 2 at 3.32 and 2 at 3.47 Å)", "Tl2": "4 Tl (2 at 3.13, 1 at 3.32 and 1 at 3.37 Å) and 6 Pr at 3.20 to 3.50 Å", "Tl3": "4 Tl (2 at 3.13, 1 at 3.25 and 1 at 3.47 Å) and 6 Pr at 3.26 to 3.64 Å"}, "lowest_mixture_of_other_formulas": [{"formula": "Pr3Tl4", "space_group": "R-3", "share_of_atoms": 0.7, "formation_energy_eV_per_atom": -0.504, "structure_is_from": "OQMD"}, {"formula": "PrTl3", "space_group": "Pm-3m", "share_of_atoms": 0.3, "formation_energy_eV_per_atom": -0.401, "structure_is_from": "the Materials Project"}], "energy_above_that_mixture_meV_per_atom": -36}, "notes_on_the_results": {"notes": ["The relaxed crystal is itself among the listed phases, one from the Materials Project, and the Materials Project or the COD lists a sample in its space group.", "No lower state came from starting with parallel or opposed spins."]}, "run_times": {"relaxation_and_ground_state": ["The learned potential PET-OMat, first guess at the structure, which DFT may not use (16 atoms): 9 s on 4 vCPUs (Intel Xeon).", "Our DFT code, r²SCAN single point, 2 runs (16 atoms): 18 s (96 k-points, light settings) and 27 s (32 k-points, spin-polarised) on 4 vCPUs (AMD EPYC).", "Our DFT code, r²SCAN single point, 9 runs: from 12 s to 33 s (both of those: 16 atoms, 96 k-points, spin-polarised, light settings) on 16 vCPUs (AMD EPYC), summing to 3.1 min.", "Our DFT code, r²SCAN relaxation (16 atoms, 96 k-points, 5 steps): 19 s on 16 vCPUs (AMD EPYC).", "Our DFT code, r²SCAN single point with band energies (16 atoms, 96 k-points, bands at 109 k-points): 24 s on 16 vCPUs (AMD EPYC)."]}}